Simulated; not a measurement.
{"material": "amorphous Zr₀.₆Ta₀.₄O₂.₂ on GaAs", "family": "amorphous insulators on silicon, germanium and other cubic channels", "design": {"channel": "GaAs", "host": "Zr", "guest": "Ta", "share": 0.4, "nitrogen": 0}, "what": "one cell of amorphous Zr₀.₆Ta₀.₄O₂.₂", "formula": "Ta12Zr18O66", "method": "Quenched from the melt with the learned potential PET-MAD, which also gave the vibrations, and relaxed with its cell in r²SCAN (our DFT code). The gap with vibrations is from one snapshot, so its difference from the gap at rest is noisy. A gap is at Γ. It passes over one filled level for every 20 anions, and up to as many empty ones that are spread over fewer than ten atoms. The optical permittivity is from r²SCAN in VASP.", "check_against_measurements": {"summary": "This method failed its check, against internal photoemission from one group on 12 channels and photoemission from seven groups on silicon. Between channels, a change in the insulator's conduction edge over the channel's valence edge was 0.68 eV off (root mean square), where 0.5 was allowed and predicting no change gives 0.70. A change of insulator was 0.69 eV off for electrons, against 0.64, and 0.87 for holes, against 0.92. Without silica, both were about twice as far off as predicting no change. Against internal photoemission, the conduction edges of insulators other than silica lay 0.5 eV too low on silicon, on average, and 0.5 eV too high on germanium. Barriers for holes were 0.7 eV too high on average, and Al₂O₃'s and HfO₂'s on silicon 0.9 to 2.3 eV too high. Nine of the alloy channels weren't compared, SiGe among them. The channel's gap, which the barrier for electrons subtracts, is unchecked, as are the density, the permittivity and the bonds.", "properties": {}}, "caveats": ["By our own rule, a cell is partly crystallised if its cations' strongest Bragg peak is over half a perfect crystal's. Glassy ones have 0.15 to 0.4 of it, and some lie between.", "The hybrid's gaps of these glasses can miss those of real films by about 2 eV either way. Silica's is 9.9 eV against a measured 8.9 (Afanas'ev and Stesmans, 2000)."], "quench_ps": 13.8, "partly_crystallised": false, "density_g_cm3": 5.432, "optical_permittivity_zz": 3.809, "gap_ev": {"r2scan": 4.101, "hse06": 5.165, "dielectric_dependent_pbe0": 6.051, "dielectric_dependent_pbe0_with_vibrations": 5.785}, "cations": {"Ta": {"anions_around": 5.333, "median_bond_angstrom": 1.952}, "Zr": {"anions_around": 5.778, "median_bond_angstrom": 2.095}}, "largest_force_left_ev_angstrom": 0.05, "structure_from_learned_potential": {"lattice_angstrom": [[11.422, 0.0, 0.0], [0.0, 11.422, 0.0], [0.0, 0.0, 11.422]], "sites_fractional": [["Zr", 0.0116, 0.2142, 0.7208], ["Ta", 0.8112, 0.3272, 0.8763], ["O", 0.6238, 0.9774, 0.1964], ["Ta", 0.0886, 0.913, 0.1221], ["O", 0.8055, 0.4643, 0.1997], ["O", 0.1823, 0.7822, 0.1066], ["O", 0.3617, 0.8545, 0.9418], ["Zr", 0.9451, 0.9497, 0.6296], ["O", 0.108, 0.7582, 0.4225], ["O", 0.8832, 0.334, 0.7281], ["O", 0.0184, 0.8072, 0.6849], ["O", 0.6861, 0.4487, 0.7957], ["Ta", 0.7422, 0.6107, 0.7584], ["O", 0.6599, 0.7506, 0.7662], ["O", 0.921, 0.2017, 0.9154], ["O", 0.7463, 0.6272, 0.9343], ["O", 0.7545, 0.7245, 0.1367], ["O", 0.8997, 0.6325, 0.7606], ["O", 0.3323, 0.8118, 0.3543], ["O", 0.2468, 0.2006, 0.0962], ["Ta", 0.8985, 0.3271, 0.2706], ["O", 0.0156, 0.1936, 0.3138], ["Zr", 0.6576, 0.1449, 0.0968], ["O", 0.7031, 0.6156, 0.591], ["Zr", 0.2517, 0.4324, 0.8925], ["O", 0.1542, 0.4256, 0.0395], ["Zr", 0.8595, 0.5843, 0.0813], ["O", 0.8251, 0.2551, 0.408], ["O", 0.379, 0.111, 0.6554], ["O", 0.7546, 0.058, 0.8569], ["Ta", 0.908, 0.0169, 0.9335], ["Zr", 0.381, 0.6196, 0.3208], ["Zr", 0.0291, 0.6013, 0.373], ["Zr", 0.5568, 0.4441, 0.9249], ["O", 0.6125, 0.8668, 0.961], ["O", 0.3678, 0.8096, 0.6892], ["O", 0.0467, 0.0669, 0.0454], ["Zr", 0.6096, 0.7018, 0.0261], ["O", 0.2825, 0.5925, 0.9727], ["O", 0.3532, 0.5877, 0.4904], ["O", 0.6662, 0.2845, 0.9592], ["Zr", 0.0943, 0.246, 0.0255], ["Zr", 0.2773, 0.1809, 0.5311], ["Zr", 0.5159, 0.8694, 0.3245], ["O", 0.1106, 0.5299, 0.5265], ["O", 0.4019, 0.9858, 0.2164], ["O", 0.875, 0.4415, 0.9597], ["Ta", 0.6923, 0.9172, 0.786], ["O", 0.9039, 0.1282, 0.5944], ["O", 0.2113, 0.5878, 0.2664], ["O", 0.8635, 0.6561, 0.4062], ["O", 0.9886, 0.4328, 0.3529], ["O", 0.6683, 0.5025, 0.3752], ["Zr", 0.467, 0.9306, 0.055], ["Zr", 0.7835, 0.896, 0.2238], ["O", 0.4979, 0.7686, 0.1558], ["O", 0.7415, 0.2585, 0.1981], ["O", 0.0009, 0.0426, 0.7789], ["O", 0.8538, 0.8646, 0.8585], ["O", 0.9954, 0.6122, 0.1949], ["O", 0.9733, 0.3052, 0.1262], ["Ta", 0.4196, 0.9531, 0.6251], ["O", 0.2655, 0.9787, 0.5243], ["Zr", 0.3383, 0.7176, 0.8433], ["Zr", 0.6212, 0.4095, 0.23], ["O", 0.5028, 0.9429, 0.4854], ["O", 0.0043, 0.6398, 0.9762], ["O", 0.4071, 0.3653, 0.9097], ["O", 0.4964, 0.1003, 0.0334], ["O", 0.6973, 0.8173, 0.3571], ["O", 0.6041, 0.5073, 0.0807], ["O", 0.0292, 0.8829, 0.9564], ["O", 0.8293, 0.0165, 0.3427], ["O", 0.5279, 0.2537, 0.1961], ["O", 0.1654, 0.7339, 0.8331], ["Zr", 0.3756, 0.1616, 0.2023], ["Ta", 0.9228, 0.121, 0.4236], ["Ta", 0.006, 0.7513, 0.8429], ["O", 0.5034, 0.615, 0.8947], ["O", 0.3118, 0.3523, 0.5688], ["O", 0.4598, 0.4828, 0.2637], ["O", 0.5323, 0.6966, 0.3888], ["O", 0.2761, 0.5397, 0.7446], ["O", 0.0303, 0.9787, 0.474], ["O", 0.1351, 0.294, 0.8461], ["Ta", 0.1916, 0.8922, 0.4016], ["Ta", 0.257, 0.5026, 0.5835], ["O", 0.7722, 0.9209, 0.642], ["Ta", 0.6998, 0.6502, 0.4305], ["O", 0.3222, 0.1841, 0.3647], ["Zr", 0.1513, 0.6029, 0.0993], ["O", 0.8105, 0.0249, 0.0738], ["O", 0.1616, 0.9751, 0.2608], ["O", 0.1181, 0.2117, 0.5869], ["O", 0.9575, 0.8597, 0.1919], ["O", 0.5453, 0.9698, 0.7348]]}, "structure_after_r2scan": {"lattice_angstrom": [[11.51, 0.304, 0.034], [0.304, 11.297, 0.051], [0.034, 0.051, 11.457]], "sites_fractional": [["Zr", 0.0146, 0.21, 0.7216], ["Ta", 0.8105, 0.3277, 0.8763], ["O", 0.6271, 0.9887, 0.1935], ["Ta", 0.0838, 0.9078, 0.1278], ["O", 0.806, 0.4661, 0.1923], ["O", 0.1815, 0.7763, 0.106], ["O", 0.3666, 0.8637, 0.9484], ["Zr", 0.9427, 0.9407, 0.6432], ["O", 0.1166, 0.7476, 0.4168], ["O", 0.8838, 0.3328, 0.7285], ["O", 0.0276, 0.7919, 0.6804], ["O", 0.6879, 0.4539, 0.7994], ["Ta", 0.7505, 0.611, 0.756], ["O", 0.67, 0.7572, 0.7635], ["O", 0.9225, 0.1972, 0.9162], ["O", 0.7547, 0.6293, 0.932], ["O", 0.7618, 0.7283, 0.1297], ["O", 0.9062, 0.6279, 0.7581], ["O", 0.3329, 0.8116, 0.3521], ["O", 0.2488, 0.1947, 0.0934], ["Ta", 0.8962, 0.3245, 0.272], ["O", 0.0078, 0.1796, 0.3194], ["Zr", 0.6583, 0.1511, 0.1007], ["O", 0.7087, 0.6141, 0.5903], ["Zr", 0.2483, 0.4258, 0.8891], ["O", 0.158, 0.4183, 0.0396], ["Zr", 0.8677, 0.5819, 0.0766], ["O", 0.8206, 0.2573, 0.4116], ["O", 0.3693, 0.1107, 0.6542], ["O", 0.7556, 0.0614, 0.8534], ["Ta", 0.9067, 0.0155, 0.9314], ["Zr", 0.3706, 0.622, 0.3416], ["Zr", 0.026, 0.5994, 0.3685], ["Zr", 0.5527, 0.4492, 0.9226], ["O", 0.6185, 0.8762, 0.9541], ["O", 0.3679, 0.8115, 0.6972], ["O", 0.0564, 0.0564, 0.0362], ["Zr", 0.6157, 0.7075, 0.0204], ["O", 0.2846, 0.5858, 0.9684], ["O", 0.3453, 0.5926, 0.5102], ["O", 0.6682, 0.2902, 0.9614], ["Zr", 0.0958, 0.2392, 0.0238], ["Zr", 0.2725, 0.183, 0.5264], ["Zr", 0.5102, 0.8684, 0.3222], ["O", 0.1014, 0.5222, 0.5199], ["O", 0.4046, 0.9932, 0.2146], ["O", 0.8792, 0.435, 0.9592], ["Ta", 0.6905, 0.9255, 0.778], ["O", 0.9076, 0.1233, 0.6003], ["O", 0.2159, 0.577, 0.2666], ["O", 0.8619, 0.6593, 0.3999], ["O", 0.983, 0.4304, 0.3494], ["O", 0.6778, 0.5012, 0.3735], ["Zr", 0.4743, 0.9429, 0.0519], ["Zr", 0.7831, 0.8944, 0.2253], ["O", 0.5131, 0.7825, 0.1503], ["O", 0.743, 0.2606, 0.2013], ["O", 0.0112, 0.0358, 0.7827], ["O", 0.8667, 0.8721, 0.8283], ["O", 0.0008, 0.6075, 0.1887], ["O", 0.9774, 0.2976, 0.131], ["Ta", 0.4147, 0.9511, 0.6233], ["O", 0.2652, 0.978, 0.5202], ["Zr", 0.3361, 0.7278, 0.8548], ["Zr", 0.6203, 0.4178, 0.2279], ["O", 0.4997, 0.9379, 0.4857], ["O", 0.0148, 0.626, 0.9665], ["O", 0.4109, 0.3686, 0.8971], ["O", 0.4992, 0.1137, 0.0337], ["O", 0.6891, 0.8146, 0.3507], ["O", 0.5979, 0.515, 0.0774], ["O", 0.9965, 0.865, 0.9785], ["O", 0.8213, 0.0116, 0.3507], ["O", 0.5288, 0.2638, 0.1943], ["O", 0.1657, 0.7608, 0.8499], ["Zr", 0.3791, 0.1715, 0.201], ["Ta", 0.912, 0.1148, 0.4292], ["Ta", 0.0066, 0.7472, 0.844], ["O", 0.5061, 0.6263, 0.8922], ["O", 0.3082, 0.3506, 0.5733], ["O", 0.4635, 0.4911, 0.2751], ["O", 0.5305, 0.6933, 0.39], ["O", 0.2428, 0.5385, 0.7473], ["O", 0.0306, 0.9682, 0.4808], ["O", 0.1344, 0.2871, 0.8466], ["Ta", 0.1811, 0.8917, 0.4064], ["Ta", 0.243, 0.5012, 0.5879], ["O", 0.7677, 0.9303, 0.6331], ["Ta", 0.699, 0.6491, 0.4299], ["O", 0.3224, 0.1931, 0.3616], ["Zr", 0.1588, 0.594, 0.1005], ["O", 0.8155, 0.0259, 0.0735], ["O", 0.1584, 0.9709, 0.2635], ["O", 0.1142, 0.2155, 0.5841], ["O", 0.9596, 0.8589, 0.2105], ["O", 0.5427, 0.9744, 0.7287]]}, "run_times": ["r²SCAN and HSE06 on the channel's crystal in our DFT code (8 atoms): 46 s on 16 vCPUs (Intel Xeon).", "melt, quench and vibrations of the glass with PET-MAD, 6 runs (96 atoms): 2,016 to 2,925 s each on 4 vCPUs (AMD EPYC).", "r²SCAN relaxation of the glass in our DFT code, 6 runs (96 atoms): 234 to 653 s each on 16 vCPUs (AMD EPYC, Intel Xeon).", "levels of the glass in our DFT code, once with HSE06 and twice with dielectric-dependent PBE0, 6 runs (96 atoms): 194 to 673 s each on 16 vCPUs (AMD EPYC, Intel Xeon).", "melt and quench of the insulator on the channel with PET-MAD, 10 runs (228 atoms): 960 to 3,645 s each on 16 vCPUs (AMD EPYC).", "r²SCAN relaxation of the stack in our DFT code, 10 runs (228 atoms): 246 to 506 s each on 16 vCPUs (AMD EPYC, Intel Xeon)."]}